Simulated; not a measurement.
{"formula": "CaLa2Au", "space_group": "Cmcm", "property": "relaxed structure and formation energy", "method": {"name": "r²SCAN", "program": "our DFT code", "known_error": "On alloys and other crystals with few anions or none in our tests, it missed measured formation enthalpies by 0.05 eV per atom and volumes by 1.5% on average. Its competing phases and elements may have used any of our builds. Put on one zero, their energies agreed within 0.13 meV per atom in nine of ten, but about one magnetic run in fifty ended in another state."}, "notes": ["A learned potential took the relaxation's first steps, and DFT finished it. No distortion of lower symmetry was looked for, except any that an order of spins or orbitals brings, so the crystal may be unstable against one.", "The values with spin–orbit coupling rest on a further run, with no atom moved. All the others leave it out. In our tests on six compounds, our DFT code and VASP differed by 0.01 eV per atom on average in the coupling's effect on the formation energy.", "The hull is built from a list of measured and predicted phases of these elements, in the same method. Most of those were relaxed by a learned potential and then loosely by DFT, which in a few left the potential's cell as it was.", "In our tests the cohesive energies of 22 transition metals missed by 0.4 eV per atom on average, and a compound carries its elements' errors in proportion.", "The states at the Fermi level are averaged over about 0.1 eV.", "The formation energy is relative to fcc Ca, double hcp La and fcc Au.", "Our list of phases has no other structure of this formula, so none was compared."], "structure": {"cell": {"a": 4.969, "b": 12.409, "c": 8.515}, "sites": [["Ca", "4c", 0, 0.0486, 0.25], ["La", "8f", 0, 0.3564, 0.0397], ["Au", "4c", 0, 0.7857, 0.25]], "relaxed_in": "r²SCAN", "before_relaxation": {"source": "a calculated one from the Alexandria database", "space_group": "Cmcm", "cell": {"a": 4.852, "b": 12.273, "c": 8.785}, "sites": [["Ca", "4c", 0, 0.0545, 0.25], ["La", "8f", 0, 0.358, 0.0425], ["Au", "4c", 0, 0.7799, 0.25]]}}, "values": {"formation_energy_eV_per_atom": -0.419, "energy_above_hull_meV_per_atom": 65, "cohesive_energy_eV_per_atom": 3.76, "band_gap_eV": 0.0, "states_at_fermi_level_per_eV_per_atom": 0.94, "unenhanced_sommerfeld_coefficient_mJ_per_K2_per_mol_of_atoms": 2.22, "density_g_per_cm3": 6.51, "volume_Å3_per_atom": 32.81, "magnetic_order": "none", "formation_energy_with_spin_orbit_eV_per_atom": -0.437, "band_gap_with_spin_orbit_eV": 0.0, "states_at_fermi_level_with_spin_orbit_per_eV_per_atom": 0.96, "dimensions_of_bonding": 3, "is_polar": false, "nearest_neighbours_Å": {"La–Au": 3.03, "Ca–Au": 3.26}, "neighbours": {"Ca": "3 Au (1 at 3.26 and 2 at 3.85 Å) and 8 La (4 at 3.69 and 4 at 3.88 Å)", "La": "3 Au (1 at 3.03 and 2 at 3.19 Å), 4 La (1 at 3.58, 1 at 3.63 and 2 at 3.69 Å) and 4 Ca (2 at 3.69 and 2 at 3.88 Å)", "Au": "6 La (2 at 3.03 and 4 at 3.19 Å) and 3 Ca (1 at 3.26 and 2 at 3.85 Å)"}, "lowest_mixture_of_other_formulas": [{"formula": "La2Au", "space_group": "Pnma", "share_of_atoms": 0.45, "formation_energy_eV_per_atom": -0.632, "structure_is_from": "the Materials Project"}, {"formula": "Ca5Au2", "space_group": "C2/c", "share_of_atoms": 0.35, "formation_energy_eV_per_atom": -0.573, "structure_is_from": "the Materials Project"}, {"formula": "La", "share_of_atoms": 0.2}], "energy_above_that_mixture_meV_per_atom": 65}, "notes_on_the_results": {"notes": ["No lower state came from starting with parallel or opposed spins."]}, "run_times": {"relaxation_and_ground_state": ["The learned potential PET-MAD, first guess at the structure, which DFT may not use (8 atoms): 16 s on 4 vCPUs (AMD EPYC).", "Our DFT code, r²SCAN single point, 12 runs (8 atoms): from 10 s (120 k-points, light settings) to 38 s (120 k-points, spin-polarised, light settings) on 4 vCPUs, summing to 5.2 min.", "Our DFT code, r²SCAN single point, 4 runs (16 atoms, 60 k-points, spin-polarised, light settings): 15 to 25 s each on 16 vCPUs (AMD EPYC), summing to 75 s.", "Our DFT code, r²SCAN relaxation (8 atoms, 162 k-points, 6 steps): 11 s on 16 vCPUs (AMD EPYC).", "Our DFT code, r²SCAN single point with band energies (8 atoms, 192 k-points, bands at 160 k-points): 12 s on 16 vCPUs (AMD EPYC).", "Our DFT code, r²SCAN single point with density of states (8 atoms, 108 k-points, 864-point k-mesh for the density of states): 9 s on 16 vCPUs (AMD EPYC).", "Our DFT code, r²SCAN+SOC single point with density of states (8 atoms, 108 k-points, 864-point k-mesh for the density of states): 52 s on 16 vCPUs (AMD EPYC).", "Together these used 64 vCPU-minutes."]}}